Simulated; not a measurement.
{"formula": "ErCo2Si2", "space_group": "I4/mmm", "property": "relaxed structure and formation energy", "method": {"name": "r²SCAN", "program": "our DFT code", "known_error": "On compounds of trivalent lanthanides with 4f in the core in our tests, it missed measured volumes by 1.5% and five formation enthalpies by 0.1 eV per atom on average. Its competing phases and elements may have used one too. Put on one zero, their energies agreed within 0.13 meV per atom in nine of ten, but about one magnetic run in fifty ended in another state."}, "notes": ["A learned potential took the relaxation's first steps, and DFT finished it. No distortion of lower symmetry was looked for, except any that an order of spins or orbitals brings, so the crystal may be unstable against one.", "The hull is built from a list of measured and predicted phases of these elements, in the same method. Most of those were relaxed by a learned potential and then loosely by DFT, which in a few left the potential's cell as it was.", "The states at the Fermi level are averaged over about 0.1 eV.", "The formation energy is relative to hcp Er (taken without spin, though weak 5d moments would lower it by about 20 meV per atom), ferromagnetic fcc Co (lower in r²SCAN than its usual form) and diamond Si.", "Our list of phases has no other structure of this formula, so none was compared.", "Er is calculated as trivalent, with its 4f electrons held in the core, so their moment and levels are left out. Its PAW file is pslibrary's, regenerated with an added f projector that was set by agreement with VASP.", "Holding 4f in the core leaves false steps in formation energy from one lanthanide to the next. The energy above the hull mostly cancels these steps. r²SCAN puts the magnetic metals Cr, Fe and Co too low in energy beside many of their compounds, so one that has been made can seem unstable, most of all where that element is among its competing phases. In our tests, the formation energies of CoSb, Co₂P, Zr₂Co, HfCo₂, FeGe, FeSi and Cr₃Si lay about 0.1 to 0.2 eV per atom above measured ones, but those of Pt's alloys with Cr or Fe (CrPt₃, FePt, FePt₃ and Fe₃Pt) lay about as far below. A frozen 4f shell overstates the lanthanides' contraction. In our r²SCAN tests against measured cells, insulators' volumes were typically 2% too large with Pr or Nd and 1 to 2% too small with Dy to Tm, against 0.5% too large with Y, La or Lu."], "values": {"formation_energy_eV_per_atom": -0.778, "energy_above_hull_meV_per_atom": 0, "band_gap_eV": 0.0, "states_at_fermi_level_per_eV_per_atom": 0.41, "unenhanced_sommerfeld_coefficient_mJ_per_K2_per_mol_of_atoms": 0.96, "density_g_per_cm3": 8.01, "volume_Å3_per_atom": 14.15, "magnetic_order_without_4f_moments": "none", "dimensions_of_bonding": 3, "is_polar": false, "nearest_neighbours_Å": {"Co–Si": 2.25, "Er–Si": 2.98}, "neighbours": {"Er": "8 Si at 2.98 Å and 8 Co at 3.08 Å", "Co": "4 Si at 2.25 Å, 4 Co at 2.71 Å and 4 Er at 3.08 Å", "Si": "4 Co at 2.25 Å, 1 Si at 2.48 Å and 4 Er at 2.98 Å"}, "shortest_distances_of_other_pairs_Å": {"Er–Er": 3.83}, "lowest_mixture_of_other_formulas": [{"formula": "ErCo3Si2", "space_group": "Imma", "share_of_atoms": 0.48, "formation_energy_eV_per_atom": -0.634, "structure_is_from": "the Materials Project"}, {"formula": "Er2Co3Si5", "space_group": "C2/c", "share_of_atoms": 0.4, "formation_energy_eV_per_atom": -0.729, "structure_is_by_analogy": true}, {"formula": "ErCoSi", "space_group": "P4/nmm", "share_of_atoms": 0.12, "formation_energy_eV_per_atom": -0.733, "structure_is_by_analogy": true}], "energy_above_that_mixture_meV_per_atom": -95}, "measured": ["Measured at 295 K: a = 3.874 Å and c = 9.704 Å (Demchenko et al., Acta Crystallographica E, 2005; COD 2207083). The relaxed volume is 2.8% smaller. In the measured cell, the relaxed fractional coordinates put every atom within 0.03 Å of its measured place.", "The measured magnetic order of its Er atoms is antiferromagnetic, in ferromagnetic layers of alternating direction, at 4.2 K, by neutron diffraction, on a powder (Leciejewicz et al., Solid State Communications, 1983). The calculation holds the 4f electrons of Er in the core, and so leaves out their moments.", "The measured Néel temperature of its Er atoms is 6 K (quoted by Nguyen et al., Solid State Communications, 1983). The calculation holds the 4f electrons of Er in the core, and so leaves out their moments.", "The measured direction of the moments of its Er atoms is in the basal plane (quoted by Mufti et al., arXiv:1607.01093, 2016). The calculation holds the 4f electrons of Er in the core, and so leaves out their moments.", "A real order can be non-collinear, or repeat over a longer distance than any of the few arrangements that are calculated.", "Measured: volume 14.56 Å³/atom (295 K, diffraction)."], "structure": {"cell": {"a": 3.828, "c": 9.656}, "sites": [["Er", "2a", 0, 0, 0], ["Co", "4d", 0, 0.5, 0.25], ["Si", "4e", 0, 0, 0.3718]], "relaxed_in": "r²SCAN", "before_relaxation": {"source": "a measured one from the Crystallography Open Database", "space_group": "I4/mmm", "cell": {"a": 3.874, "c": 9.704}, "sites": [["Er", "2a", 0, 0, 0], ["Co", "4d", 0, 0.5, 0.25], ["Si", "4e", 0, 0, 0.3745]]}}, "notes_on_the_results": {"notes": ["The relaxed crystal is itself among the listed phases, one from the Materials Project, and the Materials Project or the COD lists a sample in its space group.", "No lower state came from starting with parallel or opposed spins."]}, "run_times": {"relaxation_and_ground_state": ["The learned potential PET-OMat, first guess at the structure, which DFT may not use (5 atoms): 8 s on 4 vCPUs (AMD EPYC).", "Our DFT code, r²SCAN single point, 11 runs: from 5 s (5 atoms, 512 k-points, light settings) to 20 s (10 atoms, 256 k-points, spin-polarised, light settings) on 4 vCPUs (AMD EPYC), summing to 2.0 min.", "Our DFT code, r²SCAN relaxation (5 atoms, 512 k-points, 6 steps): 8 s on 4 vCPUs (AMD EPYC).", "Our DFT code, r²SCAN single point with band energies (5 atoms, 600 k-points, bands at 284 k-points): 11 s on 4 vCPUs (AMD EPYC).", "Together these used 9.9 vCPU-minutes."]}}